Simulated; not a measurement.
{"subject": "A step of wet etching: the Si–O bond of Si(OH)₂–O in the ring Si(OH)₂O(SiH₂O)₂, attacked in water by two HF, with 3 further water molecules", "context": "The cluster is a free molecule that stands for one site of strained SiO₂, with no lattice to hold it. The etchant is met in concentrated HF. Clusters and etchants are crossed systematically, so this needn't be a workable etch, and one step's rate isn't a film's etch rate.", "cluster_smiles": "O[Si:1]1(O)O[SiH2]O[SiH2][O:2]1", "etchant_smiles": "[FH:3].F", "numbered_atoms": "1 is the centre, 2 leaves it, and 3 or an atom like it attacks. Protons on N, O, S and halogens are free to move, so the names are of the starting forms.", "total_charge": 0, "method": {"search": "A learned potential (OrbMol-v2), with a correction for the solvent that we fitted to DFT, searched at random for the complexes, intermediates and saddles, with protons passing directly or by way of the other molecules. It kept only paths on which the named etchant breaks the named bond, though a water may bind the centre too, and which leave the cluster's other bonds whole. So an attack by another of the molecules, on another bond or on a capping group may be faster. Most of that search ran on a quicker network that we taught to copy the potential, which then refined the lowest. All structures are closed shells, so no path by way of radicals, or of the solid's own electrons and holes, was searched.", "structures_and_vibrations": "B3LYP-D4 in PySCF, in a C-PCM continuum of water with SMD's radii (but at least 2 Å for metals), then converged the lowest candidates, followed each saddle downhill to both its ends by relaxations in short steps, and gave the vibrations, by differences of its forces. Its basis is def2-SVP on H to F, and def2-TZVP on heavier atoms without the main groups' f functions, with diffuse functions on N, chalcogens and halogens. Every structure, vibration and energy here is from DFT or beyond. ", "energies": "Final energies are single points by PySCF, in the def2-TZVPD basis with density fitting, in SMD's continuum of water at 25 °C, with SMD18's radii for Br and I and at least 2 Å for each metal. Elements past Kr have def2's scalar-relativistic core potentials, and there is no other relativity, no spin–orbit coupling and no counterpoise correction. The second continuum is C-PCM, with 1.2 times the van der Waals radii (1.32 Å for H, and at least 2.4 Å for metals) and no surface tensions. The values in a vacuum are on the same structures. There most ions with two or more negative charges don't bind their last electrons, which only the basis holds in. CCSD(T) is a composite estimate of its basis limit in a vacuum, with ωB97M-V's solvation energy added: Hartree–Fock in quadruple zeta, MP2's correlation extrapolated from triple and quadruple zeta (both by PySCF), and Psi4's DLPNO-CCSD(T) less its local MP2 in triple zeta, with its normal cut-offs, but for a tight one on pairs and looser ones on triples. The bases are jun-cc-pV(n+d)Z for H, B to F and Al to Cl, cc-pwCVnZ for the d block, and aug-cc-pwCVnZ less its highest diffuse shell for the heavier p block, with core potentials from Cu on. The d block's outer cores and the heavier p block's d shells are correlated, and other cores are frozen. On 14 small reactions of ours, the local approximation was 0.014 eV (0.6% of their mean size) from canonical CCSD(T) on average, and at most 0.04 eV (3%), and bound every complex a little too weakly.", "charges_and_bond_orders": "Charges, Wiberg's bond orders (both in intrinsic atomic orbitals) and frontier levels are ωB97M-V's in SMD. Atoms are numbered by their lines in that point's own structure, and angles are in degrees.", "free_energies": "A free energy adds to each method's energy the zero-point and thermal terms of a rigid rotor and harmonic oscillator, with Grimme's free-rotor entropy for soft modes, at 1 mol/L. Each state is the lowest arrangement that was found for it, with no symmetry number or entropy of conformers, so values are for one bond. Changes of conformer and of hydrogen bonds, the moves of protons away from an intermediate's centre or within the reactants' and products' complexes, and a metal's uptake of water are all taken to be fast.", "barriers_and_rates": "The barrier is the largest rise in free energy along the path, from the separate reactants, their complex, or any intermediate that is reached before that rise's top. B3LYP-D4, with estimated thermal terms, judges which minima off the path are so reached. But where such a minimum seemed deep enough to raise the barrier, and its way in lay within about 30 kJ/mol of that top, ωB97M-V at 25 °C settles it for all methods. Every method's barrier is along the path that is lowest by ωB97M-V, which needn't be its own lowest. Rates are Eyring's, with no tunnelling or recrossing. The continuum is that of pure water at 25 °C at every temperature, which is a rough stand-in for a hot or concentrated bath, and its own entropy is counted in the energy. Bringing molecules together costs a gas's entropy here, so a barrier from the separate reactants probably grows too fast with temperature, by roughly 15 kJ/mol in 100 K, and these rates give no reliable activation energy."}, "known_errors": "These calculations missed their check against measurements, in every method. On 31 measured rates of molecules in water, ωB97M-V's barriers are 13 kJ/mol (17%) off on average, which is over a hundredfold in rate. It orders 49 of 53 clearly different pairs of molecules' rates rightly, but its differences are about as far off as the measured ones are large. Against 19 etch rates of Si, Ge and their compounds, each taken as one site's barrier, it's 27 kJ/mol (30%) off, and orders only 16 of 21 clear pairs rightly, so it doesn't predict selectivities. Its 22 activation energies are 30 kJ/mol (51%) too low on average. No molecule tested an oxidation, fluoride's attack on Si, or any bond of Si or Ge but Si–O, and nothing tested HfO₂, ZrO₂, a low-k film or any III–V compound but AlN. For Si–O bonds, ωB97M-V's barriers are 13 kJ/mol (19%) too high on average for four methylsiloxanes with H₃O⁺ and OH⁻, but 30 (30%) too low against six etch rates of silica. In our own tests, three new searches in place of the one, with an earlier and less thorough way of following them up, moved 102 barriers by 4 kJ/mol (6%) on average, 13 of them by over 10, and by at most 26. Converging and vibrating the structures again in a triple-zeta basis on every atom moved 21 smaller cases' barriers by 1.2 kJ/mol (1.4%) on average, and by at most 4. The forces leave out the grid's response. Adding it, on a finer grid, moved 34 structures' free energies by 0.3 kJ/mol on average (0.4% of a typical barrier), and by at most 3.", "separate_reactants": {"about": "The zero of every level is the cluster alone at 1 mol/L, and the etchant together with its waters at 1 mol/L, each in the continuum. That leaves out the coming together of HF and HF from a dilute bath, whose free energy is +4 kJ/mol by ωB97M-V at 1 mol/L, from three waters round each.", "cluster": {"centre": "Si2", "centre's_charge": 1.96, "centre's_neighbours": [{"atoms": "Si2–O8", "group": "O(Si), which leaves", "length_ang": 1.639, "bond_order": 0.71, "charge": -1.02, "hydrogen_bonds_accepted": 0}, {"atoms": "Si2–O1", "group": "OH", "length_ang": 1.625, "bond_order": 0.77, "charge": -0.91, "hydrogen_bonds_accepted": 0, "angle_from_the_leaving_atom": 112}, {"atoms": "Si2–O3", "group": "OH", "length_ang": 1.625, "bond_order": 0.77, "charge": -0.91, "hydrogen_bonds_accepted": 0, "angle_from_the_leaving_atom": 112}, {"atoms": "Si2–O4", "group": "O(Si)", "length_ang": 1.639, "bond_order": 0.71, "charge": -1.02, "hydrogen_bonds_accepted": 0, "angle_from_the_leaving_atom": 106}], "highest_filled_eV": -10.869, "lowest_empty_eV": 0.649}, "etchant_with_its_waters": {"molecules": "2 HF + 3 H₂O", "highest_filled_eV": -11.835}}, "mechanism": "associative: the centre takes a new group, and the bond breaks afterwards", "lowest_path_found": [{"point": "the reactants' complex", "molecules": "Si₃H₆O₅ + HF₂⁻ + H₃O⁺ + 2 H₂O", "free_energy_at_25_C_kJ_per_mol": {"ωB97M-V": 27.4, "PBE0-D3(BJ)": 21.7, "r²SCAN-D4": 15.8, "LC-ωPBE-D3(BJ)": 28.4, "ωB97M-V in C-PCM": 35.9}, "energy_without_thermal_terms_by_ωB97M-V_kJ_per_mol": -36.1, "centre": "Si2", "centre's_charge": 1.94, "centre's_neighbours": [{"atoms": "Si2–O8", "group": "O(Si), which leaves", "length_ang": 1.63, "bond_order": 0.73, "charge": -1.02, "hydrogen_bonds_accepted": 0}, {"atoms": "Si2–O1", "group": "OH", "length_ang": 1.62, "bond_order": 0.79, "charge": -0.92, "hydrogen_bonds_accepted": 0, "angle_from_the_leaving_atom": 109}, {"atoms": "Si2–O3", "group": "OH", "length_ang": 1.62, "bond_order": 0.79, "charge": -0.92, "hydrogen_bonds_accepted": 0, "angle_from_the_leaving_atom": 109}, {"atoms": "Si2–O4", "group": "O(Si)", "length_ang": 1.665, "bond_order": 0.65, "charge": -1.01, "hydrogen_bonds_accepted": 1, "angle_from_the_leaving_atom": 105}], "imaginary_modes_counted_as_real_per_cm": ["8i"]}, {"point": "saddle 1", "what": "Between the two ends of its descents, Si2–F10 forms.", "unstable_mode_per_cm": "149i", "that_mode_mostly_changes": ["Si2–F10"], "free_energy_at_25_C_kJ_per_mol": {"ωB97M-V": 52.4, "PBE0-D3(BJ)": 55.1, "r²SCAN-D4": 48.7, "LC-ωPBE-D3(BJ)": 55.0, "ωB97M-V in C-PCM": 65.6}, "energy_without_thermal_terms_by_ωB97M-V_kJ_per_mol": -14.1, "centre": "Si2", "centre's_charge": 1.91, "centre's_neighbours": [{"atoms": "Si2–O8", "group": "O(Si), which leaves", "length_ang": 1.648, "bond_order": 0.69, "charge": -1.01, "hydrogen_bonds_accepted": 0}, {"atoms": "Si2–O1", "group": "OH", "length_ang": 1.669, "bond_order": 0.68, "charge": -0.86, "hydrogen_bonds_accepted": 1, "angle_from_the_leaving_atom": 115}, {"atoms": "Si2–O3", "group": "OH", "length_ang": 1.642, "bond_order": 0.76, "charge": -0.9, "hydrogen_bonds_accepted": 0, "angle_from_the_leaving_atom": 119}, {"atoms": "Si2–O4", "group": "O(Si)", "length_ang": 1.677, "bond_order": 0.64, "charge": -1.03, "hydrogen_bonds_accepted": 0, "angle_from_the_leaving_atom": 101}, {"atoms": "Si2–F10", "group": "F", "length_ang": 2.143, "bond_order": 0.23, "charge": -0.61, "hydrogen_bonds_accepted": 1, "angle_from_the_leaving_atom": 83}]}, {"point": "intermediate 1", "what": "an adduct", "molecules": "Si₃H₆O₅F⁻ + HF + H₃O⁺ + 2 H₂O", "free_energy_at_25_C_kJ_per_mol": {"ωB97M-V": 45.0, "PBE0-D3(BJ)": 42.0, "r²SCAN-D4": 33.3, "LC-ωPBE-D3(BJ)": 45.1, "ωB97M-V in C-PCM": 54.1}, "energy_without_thermal_terms_by_ωB97M-V_kJ_per_mol": -25.9, "centre": "Si2", "centre's_charge": 1.91, "centre's_neighbours": [{"atoms": "Si2–O8", "group": "O(Si), which leaves", "length_ang": 1.79, "bond_order": 0.5, "charge": -1.0, "hydrogen_bonds_accepted": 1}, {"atoms": "Si2–O1", "group": "OH", "length_ang": 1.684, "bond_order": 0.68, "charge": -0.88, "hydrogen_bonds_accepted": 1, "angle_from_the_leaving_atom": 89}, {"atoms": "Si2–O3", "group": "OH", "length_ang": 1.688, "bond_order": 0.67, "charge": -0.85, "hydrogen_bonds_accepted": 1, "angle_from_the_leaving_atom": 88}, {"atoms": "Si2–O4", "group": "O(Si)", "length_ang": 1.666, "bond_order": 0.67, "charge": -1.02, "hydrogen_bonds_accepted": 0, "angle_from_the_leaving_atom": 94}, {"atoms": "Si2–F10", "group": "F", "length_ang": 1.731, "bond_order": 0.49, "charge": -0.66, "hydrogen_bonds_accepted": 0, "angle_from_the_leaving_atom": 176}], "imaginary_modes_counted_as_real_per_cm": ["13i"]}, {"point": "saddle 2", "what": "Between the two ends of its descents, Si2–O8 breaks, H20 moves from O13 to O8, H21 moves from O11 to F9 and H27 moves from F9 to O13.", "unstable_mode_per_cm": "555i", "that_mode_mostly_changes": ["O13–H20", "O8–H20"], "free_energy_at_25_C_kJ_per_mol": {"ωB97M-V": 53.4, "PBE0-D3(BJ)": 49.8, "r²SCAN-D4": 40.6, "LC-ωPBE-D3(BJ)": 51.1, "ωB97M-V in C-PCM": 60.0}, "energy_without_thermal_terms_by_ωB97M-V_kJ_per_mol": -11.5, "centre": "Si2", "centre's_charge": 1.93, "centre's_neighbours": [{"atoms": "Si2–O8", "group": "OH(Si), which leaves", "length_ang": 1.942, "bond_order": 0.38, "charge": -0.92, "hydrogen_bonds_accepted": 0}, {"atoms": "Si2–O1", "group": "OH", "length_ang": 1.655, "bond_order": 0.74, "charge": -0.91, "hydrogen_bonds_accepted": 0, "angle_from_the_leaving_atom": 88}, {"atoms": "Si2–O3", "group": "OH", "length_ang": 1.677, "bond_order": 0.67, "charge": -0.86, "hydrogen_bonds_accepted": 1, "angle_from_the_leaving_atom": 84}, {"atoms": "Si2–O4", "group": "O(Si)", "length_ang": 1.656, "bond_order": 0.67, "charge": -1.02, "hydrogen_bonds_accepted": 0, "angle_from_the_leaving_atom": 90}, {"atoms": "Si2–F10", "group": "F", "length_ang": 1.681, "bond_order": 0.53, "charge": -0.64, "hydrogen_bonds_accepted": 0, "angle_from_the_leaving_atom": 176}], "other_changing_bonds": [{"atoms": "O8–H20", "length_ang": 1.183, "bond_order": 0.43}, {"atoms": "F9–H21", "length_ang": 1.252, "bond_order": 0.31}, {"atoms": "F9–H27", "length_ang": 1.489, "bond_order": 0.17}, {"atoms": "O11–H21", "length_ang": 1.114, "bond_order": 0.52}, {"atoms": "O13–H20", "length_ang": 1.236, "bond_order": 0.39}]}, {"point": "the products' complex", "molecules": "Si₃H₇O₅F + HF + 3 H₂O", "free_energy_at_25_C_kJ_per_mol": {"ωB97M-V": 1.2, "PBE0-D3(BJ)": -2.5, "r²SCAN-D4": -5.9, "LC-ωPBE-D3(BJ)": 5.7, "ωB97M-V in C-PCM": 1.8}, "energy_without_thermal_terms_by_ωB97M-V_kJ_per_mol": -65.9, "centre": "Si2", "centre's_charge": 2.0, "centre's_neighbours": [{"atoms": "Si2–O8", "group": "OH(Si), which leaves", "length_ang": 3.574, "bond_order": 0, "charge": -0.9, "hydrogen_bonds_accepted": 1}, {"atoms": "Si2–O1", "group": "OH", "length_ang": 1.618, "bond_order": 0.79, "charge": -0.93, "hydrogen_bonds_accepted": 0}, {"atoms": "Si2–O3", "group": "OH", "length_ang": 1.622, "bond_order": 0.76, "charge": -0.91, "hydrogen_bonds_accepted": 1}, {"atoms": "Si2–O4", "group": "O(Si)", "length_ang": 1.616, "bond_order": 0.73, "charge": -1.02, "hydrogen_bonds_accepted": 0}, {"atoms": "Si2–F10", "group": "F", "length_ang": 1.605, "bond_order": 0.63, "charge": -0.58, "hydrogen_bonds_accepted": 0}]}], "barrier": {"at_25_C_kJ_per_mol": {"ωB97M-V": 53.4, "PBE0-D3(BJ)": 55.1, "r²SCAN-D4": 48.7, "LC-ωPBE-D3(BJ)": 55.0, "ωB97M-V in C-PCM": 65.6}, "range_over_the_methods_kJ_per_mol": 16.9, "that_range_as_percent_of_ωB97M-V's_barrier": 32, "by_ωB97M-V_it_runs": "from the separate reactants to saddle 2", "its_parts_by_ωB97M-V_kJ_per_mol": {"energy_in_a_vacuum": -1.5, "the_continuum": -10.0, "zero_point_energy": 5.0, "thermal_enthalpy": -3.6, "minus_T_times_entropy": 63.5}, "the_same_rise_by_the_structures'_B3LYP-D4_kJ_per_mol": 50.4}, "rates": [{"celsius": 25, "barrier_by_ωB97M-V_kJ_per_mol": 53.4, "log10_of_the_rate_per_second_with_1_mol_per_L_of_etchant_with_its_parts_together": {"ωB97M-V": 3.4, "PBE0-D3(BJ)": 3.1, "r²SCAN-D4": 4.3, "LC-ωPBE-D3(BJ)": 3.2, "ωB97M-V in C-PCM": 1.3}}, {"celsius": 80, "barrier_by_ωB97M-V_kJ_per_mol": 65.2, "log10_of_the_rate_per_second_with_1_mol_per_L_of_etchant_with_its_parts_together": {"ωB97M-V": 3.2, "PBE0-D3(BJ)": 3.1, "r²SCAN-D4": 4.0, "LC-ωPBE-D3(BJ)": 3.1, "ωB97M-V in C-PCM": 1.5}}], "another_path": {"mechanism": "associative: the centre takes a new group, and the bond breaks afterwards", "points": ["the reactants' complex", {"point": "saddle 3", "what": "Between the two ends of its descents, Si2–F10 forms, H20 moves from F9 to O13, H21 moves from F10 to O11, H23 moves from O11 to F9 and H27 moves from O13 to O3.", "unstable_mode_per_cm": "227i", "that_mode_mostly_changes": ["F10–H21", "Si2–F10", "O11–H21", "O13–H20"], "free_energy_at_25_C_kJ_per_mol": {"ωB97M-V": 59.2, "PBE0-D3(BJ)": 60.7, "r²SCAN-D4": 50.2, "LC-ωPBE-D3(BJ)": 60.5, "ωB97M-V in C-PCM": 67.9}, "energy_without_thermal_terms_by_ωB97M-V_kJ_per_mol": 4.5, "centre": "Si2", "centre's_charge": 1.9, "centre's_neighbours": [{"atoms": "Si2–O8", "group": "O(Si), which leaves", "length_ang": 1.689, "bond_order": 0.63, "charge": -1.03, "hydrogen_bonds_accepted": 0}, {"atoms": "Si2–O1", "group": "OH", "length_ang": 1.648, "bond_order": 0.75, "charge": -0.91, "hydrogen_bonds_accepted": 0, "angle_from_the_leaving_atom": 96}, {"atoms": "Si2–O3", "group": "OH", "length_ang": 1.653, "bond_order": 0.71, "charge": -0.87, "hydrogen_bonds_accepted": 1, "angle_from_the_leaving_atom": 99}, {"atoms": "Si2–O4", "group": "O(Si)", "length_ang": 1.652, "bond_order": 0.68, "charge": -1.02, "hydrogen_bonds_accepted": 0, "angle_from_the_leaving_atom": 100}, {"atoms": "Si2–F10", "group": "F", "length_ang": 2.119, "bond_order": 0.24, "charge": -0.59, "hydrogen_bonds_accepted": 1, "angle_from_the_leaving_atom": 177}], "other_changing_bonds": [{"atoms": "F9–H20", "length_ang": 1.114, "bond_order": 0.43}, {"atoms": "F10–H21", "length_ang": 1.221, "bond_order": 0.33}, {"atoms": "O11–H21", "length_ang": 1.135, "bond_order": 0.49}, {"atoms": "O13–H20", "length_ang": 1.239, "bond_order": 0.39}]}, {"point": "intermediate 2", "what": "an adduct", "molecules": "Si₃H₇O₅F + HF + 3 H₂O", "free_energy_at_25_C_kJ_per_mol": {"ωB97M-V": 32.3, "PBE0-D3(BJ)": 35.7, "r²SCAN-D4": 27.6, "LC-ωPBE-D3(BJ)": 34.2, "ωB97M-V in C-PCM": 34.9}, "energy_without_thermal_terms_by_ωB97M-V_kJ_per_mol": -28.5, "centre": "Si2", "centre's_charge": 1.93, "centre's_neighbours": [{"atoms": "Si2–O8", "group": "O(Si), which leaves", "length_ang": 1.716, "bond_order": 0.58, "charge": -1.04, "hydrogen_bonds_accepted": 0}, {"atoms": "Si2–O1", "group": "OH", "length_ang": 1.681, "bond_order": 0.68, "charge": -0.87, "hydrogen_bonds_accepted": 1, "angle_from_the_leaving_atom": 90}, {"atoms": "Si2–O3", "group": "OH₂", "length_ang": 1.747, "bond_order": 0.54, "charge": -0.71, "hydrogen_bonds_accepted": 0, "angle_from_the_leaving_atom": 88}, {"atoms": "Si2–O4", "group": "O(Si)", "length_ang": 1.666, "bond_order": 0.68, "charge": -1.02, "hydrogen_bonds_accepted": 0, "angle_from_the_leaving_atom": 96}, {"atoms": "Si2–F10", "group": "F", "length_ang": 1.708, "bond_order": 0.5, "charge": -0.65, "hydrogen_bonds_accepted": 0, "angle_from_the_leaving_atom": 172}], "imaginary_modes_counted_as_real_per_cm": ["10i"]}, {"point": "saddle 4", "what": "Between the two ends of its descents, H23 moves from O3 to O11 and H26 moves from F9 to O13.", "unstable_mode_per_cm": "283i", "that_mode_mostly_changes": ["O11–H23", "O3–H23"], "free_energy_at_25_C_kJ_per_mol": {"ωB97M-V": 49.3, "PBE0-D3(BJ)": 48.2, "r²SCAN-D4": 38.1, "LC-ωPBE-D3(BJ)": 49.1, "ωB97M-V in C-PCM": 57.7}, "energy_without_thermal_terms_by_ωB97M-V_kJ_per_mol": -16.9, "centre": "Si2", "centre's_charge": 1.92, "centre's_neighbours": [{"atoms": "Si2–O8", "group": "O(Si), which leaves", "length_ang": 1.762, "bond_order": 0.53, "charge": -1.02, "hydrogen_bonds_accepted": 1}, {"atoms": "Si2–O1", "group": "OH", "length_ang": 1.676, "bond_order": 0.7, "charge": -0.88, "hydrogen_bonds_accepted": 1, "angle_from_the_leaving_atom": 92}, {"atoms": "Si2–O3", "group": "OH₂", "length_ang": 1.741, "bond_order": 0.56, "charge": -0.74, "hydrogen_bonds_accepted": 0, "angle_from_the_leaving_atom": 86}, {"atoms": "Si2–O4", "group": "O(Si)", "length_ang": 1.657, "bond_order": 0.69, "charge": -1.01, "hydrogen_bonds_accepted": 0, "angle_from_the_leaving_atom": 96}, {"atoms": "Si2–F10", "group": "F", "length_ang": 1.697, "bond_order": 0.51, "charge": -0.65, "hydrogen_bonds_accepted": 0, "angle_from_the_leaving_atom": 171}], "other_changing_bonds": [{"atoms": "O3–H23", "length_ang": 1.156, "bond_order": 0.46}, {"atoms": "F9–H26", "length_ang": 1.102, "bond_order": 0.45}, {"atoms": "O11–H23", "length_ang": 1.258, "bond_order": 0.37}, {"atoms": "O13–H26", "length_ang": 1.254, "bond_order": 0.38}]}, "intermediate 1", "saddle 2", "the products' complex"], "barrier_at_25_C_kJ_per_mol": {"ωB97M-V": 59.2, "PBE0-D3(BJ)": 60.7, "r²SCAN-D4": 50.2, "LC-ωPBE-D3(BJ)": 60.5, "ωB97M-V in C-PCM": 67.9}}, "net_reaction": {"about": "That bond's reaction with the neutral reagent, between separate molecules in the continuum with no explicit water, each at 1 mol/L but for water, which is pure. Against eight measured equilibria, ωB97M-V's net reactions are 28 kJ/mol (109%) too favourable for the four in which HF replaces a borate's OH, and 6 (47%) off on average for the rest. Against the NBS tables (Wagman et al., J. Phys. Chem. Ref. Data 11, Suppl. 2, 1982), ωB97M-V in SMD hydrates a lone HF 14 kJ/mol (43%) too weakly, and a water 4 kJ/mol (16%) too strongly, which by itself makes the side with HF too high.", "smiles": "F + O[Si]1(O)O[SiH2]O[SiH2]O1 >> O[SiH2]O[SiH2]O[Si](O)(O)F", "free_energy_at_25_C_kJ_per_mol": {"ωB97M-V": -20.4, "PBE0-D3(BJ)": -22.1, "r²SCAN-D4": -27.4, "LC-ωPBE-D3(BJ)": -17.2, "CCSD(T)": -19.2, "ωB97M-V in C-PCM": -19.3}, "energy_without_thermal_terms_by_ωB97M-V_kJ_per_mol": -56.4}, "starts_in_the_search": 9933, "series": ["Si(OH)₂ in a ring of O and SiH₂, in which what changes is the ring's size", "Si(OH)₂–O in the ring Si(OH)₂O(SiH₂O)₂ with each etchant"], "structures_ang": {"the separate cluster": ["O 1.630 1.634 1.408", "Si 0.317 0.715 1.139", "O -0.512 0.855 2.529", "O 0.708 -0.841 0.806", "Si 0.437 -1.855 -0.472", "O -0.431 -0.987 -1.577", "Si -1.015 0.557 -1.584", "O -0.547 1.238 -0.152", "H 2.289 1.741 0.706", "H -1.347 0.377 2.639", "H -0.353 -3.014 -0.019", "H 1.727 -2.257 -1.061", "H -0.416 1.307 -2.703", "H -2.487 0.531 -1.656"], "the reactants' complex": ["O 0.726 -1.688 -0.936", "Si 1.125 -0.118 -0.939", "O 0.166 0.785 -1.880", "O 1.097 0.472 0.619", "Si 2.269 1.114 1.615", "O 3.669 1.120 0.750", "Si 4.065 0.634 -0.777", "O 2.670 0.044 -1.433", "F -1.896 -2.170 -1.263", "F -2.363 -0.086 -2.075", "O -2.881 1.543 -0.011", "O -1.429 0.336 1.669", "O -2.051 -2.101 1.412", "H -0.212 -1.960 -1.067", "H -0.776 0.530 -2.021", "H 2.413 0.249 2.799", "H 1.889 2.492 1.970", "H 5.073 -0.439 -0.712", "H 4.530 1.792 -1.562", "H -2.175 -1.143 -1.680", "H -2.813 0.972 -0.814", "H -2.045 0.856 1.006", "H -3.820 1.548 0.233", "H -0.501 0.410 1.325", "H -1.698 -0.670 1.605", "H -2.087 -2.218 0.432", "H -2.944 -2.302 1.736"], "saddle 1": ["O 0.041 -1.988 -0.584", "Si 1.431 -1.107 -0.305", "O 2.902 -1.822 -0.457", "O 1.424 -0.281 -1.765", "Si 1.382 1.273 -2.253", "O 1.172 2.209 -0.904", "Si 1.079 1.769 0.684", "O 1.265 0.140 0.759", "F -0.042 -1.630 3.181", "F 1.408 -2.279 1.489", "O -2.197 -0.644 -0.279", "O -2.248 1.620 -1.513", "O -2.102 -0.183 2.212", "H -0.098 -2.699 0.063", "H 3.137 -2.396 0.288", "H 2.653 1.652 -2.905", "H 0.242 1.489 -3.169", "H -0.244 2.142 1.222", "H 2.168 2.422 1.436", "H -1.892 0.751 2.372", "H 0.615 -1.910 2.428", "H -1.351 -1.151 -0.493", "H -2.197 0.240 -0.793", "H -3.164 1.919 -1.633", "H -1.877 1.585 -2.411", "H -1.344 -0.689 2.589", "H -2.163 -0.432 0.741"], "intermediate 1": ["O 0.442 -0.620 -2.080", "Si 0.928 -1.076 -0.533", "O -0.121 -1.784 0.583", "O 2.526 -0.860 -0.116", "Si 3.573 0.257 0.443", "O 2.677 1.462 1.134", "Si 1.030 1.571 1.176", "O 0.410 0.526 0.075", "F -3.472 0.245 1.174", "F 1.304 -2.656 -1.132", "O -2.009 0.249 -2.859", "O -1.815 -0.933 2.356", "O -1.973 1.309 -0.572", "H 0.630 -1.317 -2.727", "H -2.697 -0.307 1.757", "H 4.371 0.824 -0.664", "H 4.445 -0.350 1.469", "H 0.572 1.230 2.543", "H 0.622 2.944 0.817", "H -1.039 0.983 -0.313", "H -2.128 0.930 -1.526", "H -1.088 -0.081 -2.696", "H -1.938 0.884 -3.589", "H -1.362 -0.342 2.980", "H -2.628 0.893 0.077", "H -1.121 -1.229 1.681", "H -0.139 -2.752 0.541"], "saddle 2": ["O 1.220 -3.023 0.220", "Si -0.137 -2.106 -0.024", "O -0.914 -1.272 1.205", "O -0.640 -1.814 -1.574", "Si -1.111 -0.596 -2.552", "O -0.088 0.669 -2.194", "Si 1.333 0.482 -1.358", "O 1.013 -0.543 -0.095", "F 0.566 1.996 2.774", "F -1.122 -3.456 0.161", "O -1.340 1.301 1.558", "O -1.571 2.626 -0.708", "O 2.023 0.110 2.003", "H 2.059 -2.544 0.164", "H -1.633 -1.773 1.623", "H -2.489 -0.155 -2.265", "H -0.936 -1.009 -3.956", "H 2.342 -0.111 -2.257", "H 1.749 1.787 -0.818", "H 1.493 -0.251 0.946", "H -0.453 1.663 2.127", "H -1.410 1.801 0.684", "H -1.185 0.328 1.360", "H -1.149 3.498 -0.669", "H -1.069 2.128 -1.384", "H 1.986 -0.613 2.650", "H 1.467 0.877 2.380"], "the products' complex": ["O 0.331 -2.442 -0.585", "Si -1.178 -1.893 -0.386", "O -1.441 -1.214 1.063", "O -1.656 -0.870 -1.542", "Si -1.405 0.494 -2.421", "O 0.125 1.023 -2.194", "Si 1.731 0.707 -2.062", "O 2.014 -0.346 -0.825", "F 0.030 2.540 1.181", "F -2.116 -3.188 -0.525", "O -2.084 1.400 1.330", "O 0.394 -1.298 2.902", "O 1.887 0.635 1.639", "H 1.047 -1.760 -0.668", "H -0.750 -1.318 1.795", "H -2.330 1.541 -1.949", "H -1.617 0.160 -3.843", "H 2.199 0.041 -3.292", "H 2.410 1.993 -1.808", "H 2.029 0.017 0.108", "H -0.881 2.063 1.219", "H -2.696 1.668 0.626", "H -1.925 0.428 1.203", "H 1.026 -0.636 2.529", "H 0.885 -2.134 2.934", "H 1.271 1.397 1.546", "H 2.702 0.992 2.026"], "saddle 3": ["O -2.715 0.621 -0.583", "Si -1.089 0.392 -0.448", "O -0.467 -1.138 -0.506", "O -0.218 1.481 0.438", "Si 0.854 2.686 0.148", "O 1.035 2.822 -1.487", "Si 0.307 1.968 -2.706", "O -0.700 0.894 -2.013", "F 1.231 -2.022 3.092", "F -1.677 -0.268 1.478", "O -0.229 0.045 3.308", "O 0.809 -1.927 -2.744", "O 0.159 -2.969 1.223", "H -3.213 0.391 0.215", "H -0.002 -1.382 -1.351", "H 0.328 3.956 0.688", "H 2.157 2.345 0.755", "H 1.352 1.269 -3.485", "H -0.444 2.908 -3.564", "H 0.725 -2.484 2.213", "H -0.920 -0.075 2.416", "H 0.296 0.856 3.190", "H 0.415 -0.734 3.287", "H 1.430 -1.269 -3.094", "H 1.357 -2.707 -2.561", "H -0.651 -3.425 1.505", "H -0.129 -2.234 0.589"], "intermediate 2": ["O -0.022 -0.138 -2.107", "Si 0.828 -0.436 -0.687", "O 0.096 -1.377 0.590", "O 2.410 0.057 -0.515", "Si 3.271 1.326 0.053", "O 2.216 2.466 0.613", "Si 0.559 2.382 0.657", "O 0.127 0.953 0.037", "F -3.383 0.631 0.215", "F 1.360 -1.937 -1.301", "O 0.101 -3.953 0.715", "O -1.769 -0.510 2.070", "O -2.411 1.038 -1.946", "H 0.067 -0.823 -2.786", "H -2.378 -0.049 1.448", "H 4.075 1.908 -1.041", "H 4.136 0.879 1.165", "H 0.119 2.503 2.064", "H 0.014 3.500 -0.146", "H -2.948 0.814 -0.705", "H -2.276 1.991 -2.076", "H -0.107 -4.370 -0.137", "H -0.589 -4.268 1.322", "H -1.470 0.173 2.690", "H -1.505 0.623 -2.018", "H -0.629 -0.987 1.218", "H 0.107 -2.395 0.606"], "saddle 4": ["O 0.201 -2.173 -0.739", "Si -0.928 -0.938 -0.633", "O -1.365 -0.224 0.893", "O -1.755 -0.432 -1.977", "Si -1.746 0.738 -3.118", "O -0.429 1.694 -2.843", "Si 0.724 1.561 -1.665", "O 0.334 0.289 -0.719", "F 1.569 1.356 2.964", "F -2.109 -2.106 -0.286", "O -0.722 1.891 1.862", "O 1.237 -2.703 1.835", "O 2.140 -0.224 1.313", "H 1.076 -1.863 -1.017", "H -2.096 -0.637 1.381", "H -2.970 1.556 -3.005", "H -1.634 0.125 -4.457", "H 2.037 1.332 -2.308", "H 0.745 2.811 -0.878", "H 1.898 -1.151 1.595", "H -1.386 2.158 2.519", "H 0.136 1.760 2.355", "H -1.050 0.791 1.347", "H 0.816 -2.765 0.950", "H 1.887 -3.422 1.858", "H 1.856 0.599 2.217", "H 1.535 -0.024 0.555"]}, "run_times": ["search by a learned potential (OrbMol-v2) plus a model of solvation (27 atoms): 1,088 s on 32 vCPUs (Intel Xeon).", "convergence of saddles, with the descents to their ends, by B3LYP-D4 in C-PCM water, in PySCF, 4 runs (27 atoms): 493 to 1,254 s each on 16 vCPUs (AMD EPYC, Intel Xeon).", "relaxation of the lowest candidates by B3LYP-D4 in C-PCM water, in PySCF, 5 runs (27 atoms): 87 to 746 s each on 16 vCPUs (AMD EPYC, Intel Xeon).", "vibrations by B3LYP-D4 in C-PCM water, in PySCF, 8 runs (27 atoms): 501 to 937 s each on 32 vCPUs (AMD EPYC).", "def2-TZVPD single points in PySCF, in four functionals in SMD water, and in ωB97M-V also in C-PCM and a vacuum, 9 runs (27 atoms): 589 to 793 s each on 8 vCPUs (AMD EPYC, Intel Xeon).", "search by a learned potential (OrbMol-v2) plus a model of solvation, 3 runs (13 to 16 atoms): 96 to 159 s each on 16 vCPUs (AMD EPYC, Intel Xeon).", "relaxation of the lowest candidates by B3LYP-D4 in C-PCM water, in PySCF, 2 runs (14 to 16 atoms): 115 to 287 s each on 8 vCPUs (AMD EPYC, Intel Xeon).", "vibrations by B3LYP-D4 in C-PCM water, in PySCF, 2 runs (14 to 16 atoms): 156 to 163 s each on 16 vCPUs (AMD EPYC).", "relaxation of the lowest candidates by B3LYP-D4 in C-PCM water, in PySCF, 2 runs (2 to 13 atoms): 12 to 132 s each on 4 vCPUs (AMD EPYC).", "vibrations by B3LYP-D4 in C-PCM water, in PySCF, 2 runs (2 to 13 atoms): 7 to 175 s each on 4 vCPUs (AMD EPYC).", "search by a learned potential (OrbMol-v2) plus a model of solvation (2 atoms): 11 s on 4 vCPUs (AMD EPYC).", "def2-TZVPD single points in PySCF, in four functionals in SMD water, and in ωB97M-V also in C-PCM and a vacuum, 4 runs (2 to 16 atoms): 11 to 259 s each on 4 vCPUs (AMD EPYC)."]}